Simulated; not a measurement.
{"formula": "Cs2TiO(P2O7)", "space_group": "Pnma", "property": "orbital make-up of the electronic states", "method": {"name": "r²SCAN, with Löwdin's projections of the states", "program": "our DFT code", "known_error": "In our tests on 61 crystals, our DFT code and VASP agreed within 0.05 eV on a centre and 1 point on a share nine times in ten, but another choice of orbitals often changes a share by 10 to 60% of itself, and typically moves a centre by 0.1 eV, or by 0.3 for an early metal's d and 0.7 for a metal's p."}, "notes": ["Our DFT code projects the states on free atoms' orbitals, made orthogonal by Löwdin's method, and our own script averages over energy, so counts and shares are approximate.", "A shell's centre is the mean energy of the middle 80% of its filled states, over all its element's atoms, and its marks are the means around their 10% and 90% points. Its count includes its share of the bonds, so a formally empty shell has one too.", "What a shell has below the lowest energy that is counted, as in the 2s bands of N, O and F, is left out, so its count can be short.", "Energies are from the valence-band top, and states are counted down to −12 eV, or −17 for Cs 5p. A shell may have gaps between its marks, so its centre is a mean and needn't be a level. Weight in a distant band can pull a mark far out, and the centre too.", "The shares of the highest filled and the lowest empty state are means over any states that are degenerate with them. Those within 0.3 eV can differ, since a flatter band nearby can outweigh that state.", "The rest of the states lies in shells that aren't named, such as most elements' outer s, or in no orbital, as between the atoms. Most metals' empty p shells aren't projected on, so their neighbours' counts and shares take in part of that weight.", "The empty d shell of Cs isn't projected on, so the other atoms' shares take in part of that weight.", "These states are calculated without spin–orbit coupling, which would split Cs 5p.", "The remaining notes are on the crystal's structure and ground state.", "In a wide-gap oxide of Ti, V, Nb, Ta, Mo or W, the gap in r²SCAN is typically 0 to 15% below the measured edge of absorption, by our tests."], "structure": {"cell": {"a": 13.484, "b": 7.284, "c": 9.622}, "sites": [["Cs", "4c", 0.0907, 0.25, 0.126], ["Cs", "4c", 0.3963, 0.25, 0.9074], ["Ti", "4c", 0.2899, 0.25, 0.4786], ["P", "8d", 0.1555, 0.0472, 0.7247], ["O", "4c", 0.1548, 0.25, 0.7947], ["O", "4c", 0.4033, 0.25, 0.5423], ["O", "8d", 0.0525, 0.517, 0.6997], ["O", "8d", 0.2161, 0.5624, 0.8308], ["O", "8d", 0.2173, 0.0649, 0.5913]], "relaxed_in": "r²SCAN", "starting_structure": "a calculated one from the Materials Project"}, "values": {"filled_shells": {"Cs 5p": {"electrons_per_atom": 6.0, "centre_eV": -5.74, "lower_mark_eV": -6.0, "upper_mark_eV": -4.8}, "Ti 3d": {"electrons_per_atom": 2.1, "centre_eV": -2.42, "lower_mark_eV": -5.8, "upper_mark_eV": -0.9}, "P 3p": {"electrons_per_atom": 1.1, "centre_eV": -4.9, "lower_mark_eV": -8.4, "upper_mark_eV": -1.7}, "O 2p": {"electrons_per_atom": 5.0, "centre_eV": -2.37, "lower_mark_eV": -6.1, "upper_mark_eV": -0.3}}, "shares_within_0.3_eV_of_the_valence_band_top_percent": {"O 2p": 96, "Ti 3d": 1, "P 3p": 1, "the rest": 2}, "shares_within_0.3_eV_of_the_conduction_band_bottom_percent": {"Ti 3d": 86, "O 2p": 9, "P 3p": 1, "the rest": 3}, "shares_of_the_highest_filled_state_percent": {"O 2p": 97, "the rest": 2}, "shares_of_the_lowest_empty_state_percent": {"Ti 3d": 87, "O 2p": 7, "P 3p": 3, "the rest": 4}}, "ground_state": {"method": "r²SCAN", "program": "our DFT code", "energy_above_hull_meV_per_atom": 8, "magnetic_order": "none"}, "notes_on_the_results": {"notes": ["The highest energy at which Cs 5p holds most of the states is −5.51 eV, with no empty range between that and the next filled states."]}, "run_times": {"this_property": ["Our DFT code, r²SCAN single point with density of states (52 atoms, 36 k-points, 240-point k-mesh for the density of states): 2.5 min on 16 vCPUs (AMD EPYC)."]}}